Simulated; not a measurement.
{"title": "Infrared bands before and after a step. H* + H* → H₂(g), at an adatom and the nearest rest atom (Si–H and Ge–H) on Si(111)-2×2 with adatoms", "sort": "recombinative desorption", "process": "epitaxy on Si from the vapour, or its doping, pretreatment or contamination", "equation": "H* + H* → H₂(g)", "surface": "Si(111)-2×2 with adatoms: one adatom over a second-layer atom (the T4 site) and one rest atom in each 2×2 unit, as a model of the clean face's larger reconstruction. It is clean but for the reacting site. The site is an adatom and the nearest rest atom (Si and Ge), which each bear H. In the equation, * marks a group on the surface.", "series": [{"series": "recombinative desorption, as the face changes (reaction: H* + H* → H₂(g); crystal: Si; cover of the other sites: none; site's atoms: Si and Ge)", "what_changes": "the face", "here": "(111)-2×2 with adatoms, at an adatom and the nearest rest atom (Si–H and Ge–H)"}, {"series": "recombinative desorption, as the site's atoms change (reaction: H* + H* → H₂(g); crystal: Si; face: (111)-2×2 with adatoms; cover of the other sites: none; site: an adatom and the nearest rest atom)", "what_changes": "the site's atoms", "here": "at an adatom and the nearest rest atom (Si–H and Ge–H)"}, {"series": "recombinative desorption, as the reaction changes (crystal: Si; face: (111)-2×2 with adatoms; cover of the other sites: none; site: an adatom and the nearest rest atom; site's atoms: Si and Ge)", "what_changes": "the reaction", "here": "H* + H* → H₂(g), at an adatom and the nearest rest atom (Si–H and Ge–H)"}], "method": {"structures": "The slab has 8 atomic layers, and was built at the bulk's r²SCAN+rVV10 lattice constants. Its lowest two layers are held, as is the underside's ending of H. The top's reconstruction and cover were chosen, and weren't tested against others. A learned potential (or in a few steps a rule) proposed the step's product, and r²SCAN+rVV10 in our DFT code relaxed it and the surface before the step. Lower forms may exist. The periodic cell is 13.31 by 13.31 Å at 60°, with about 10 Å of vacuum along z. For this record each method relaxed all but the 36 held atoms again, in that same cell, by our quasi-Newton optimiser on VASP's forces, to 0.015 eV/Å unless a doubt says otherwise.", "dft": "Plane-wave PAW DFT in VASP 6.6.1, with a cutoff of 520 eV, a 2×2 mesh of k-points shifted from Γ by 0.5 and 0.5 of a step, Gaussian smearing of 0.02 eV, a dipole correction, and no spin unless a note says so. A value is r²SCAN+rVV10's unless it names another method.", "vibrations": "Each method's force constants are from central differences of its forces, at ±0.03 Å, or ±0.015 Å for an H on C, N, O, F or another H. Only the atoms whose positions are listed move: the added and the reacting groups, some other groups whose bond to H the step stretches, shortens or turns, and some of the atoms that hold them. The others are held in place, and atoms that a translation of the slab relates share their constants.", "bands": "A band gathers nearby modes with one assignment, and gives their summed intensity and their mean wavenumber, weighted by the intensities of r²SCAN+rVV10's modes. Another method's modes, and those with every moving H replaced by D, are matched by overlap, and left out where that is poor. Modes under 300 cm⁻¹ aren't given, nor the slab's own, nor most that are dark because like groups move out of phase. A band's coupling is the kinetic energy that the held neighbours would have as free masses, as a share of its own. It's stated from 4%, where the band is less sure, and the band is left out from 8%, or from 30% for a ligand's own motion. Some that are given still lie among the slab's own phonons, and would mix with them.", "assignments": "Our code makes the assignments, by each bond's share of the potential energy and the bends' kinetic energies. Shares are rough for bends, and for bonds in a ring or a bridge, so a name with a share under half is unsure too. “On” lists a group's bonded neighbours, and a dash says nothing of a bond's order. A force constant is the Cartesian one between the bond's two atoms, along the bond, and not a valence one.", "intensities": "An intensity is the usual double-harmonic one, per mole of cells, for only the named directions of the field. The normal one is from the slope of the whole cell's dipole, so it includes the slab's screening, and is that for a field in the vacuum. That slope is found from the forces in fields of ±0.1 V/Å. The in-plane one sums both directions, from PBEsol's Born charges by perturbation theory, with no dipole correction. These are rough on so few k-points, and what their sum misses zero by is taken off the slab's own heavy atoms. ", "anharmonicity": "“With anharmonicity” is an estimate for stretches of H, which takes each bond as a Morse oscillator whose exponent is from DFT's forces at ±0.06 Å, with one exponent for all of a carbon's H. It's rough for hydrogen-bonded groups."}, "known_errors": ["Against 31 measured bands of groups on semiconductors, r²SCAN+rVV10's wavenumbers (with anharmonicity for stretches of H, and otherwise harmonic) are a median 0.6% off, or 12 cm⁻¹, with 12 too high. 30 are within 6%, and the worst is 7% off. Of 23 differences of 20 cm⁻¹ or more between like bands, 23 have the right sign, and their median error is 30%. That passed our marks, which were a median of 2.5%, nine in ten within 6%, four signs in five, and differences to 50%.", "Intensities weren't checked on surfaces. In 21 measured bands of 8 small gases, r²SCAN+rVV10's are a median 18% off, and lie between 0.7 and 1.6 times the measured ones, which are themselves unsure by 10 to 20%.", "On 10 structures, letting one more shell of atoms move moved the bands above 1200 cm⁻¹ by a median of under 0.1% (at most 0.9%), and moved or split the lower ones by a median 0.7% (at most 7.4%). The former's intensities of over 10 km/mol changed by a median of under 1% (at most 87%).", "On 10 structures, a cutoff of 800 eV with finer grids (or on a metal a finer k-mesh and semicore shells) moved the bands above 1200 cm⁻¹ by a median 0.4% (at most 0.9%), and moved or split the lower ones by a median 0.2% (at most 2.1%). The former's intensities of over 10 km/mol changed by a median 3% (at most 25%).", "Wavenumbers are unscaled, and are for this one structure at rest, with its periodic images moving in phase. Overtones, Fermi resonances, line widths, temperature, other conformers and sites, and coupling to groups that are held are all left out."], "before_the_step": {"moving_atoms": "GeSiH₂", "modes_given": "6 of 12", "bands": [{"assignment": "Si–H stretch of SiH on four Si", "at": "Si110", "modes": 1, "harmonic_per_cm": {"r²SCAN+rVV10": 2121, "rev-vdW-DF2": 2045, "PBEsol": 2051}, "with_anharmonicity_per_cm": 2038, "harmonic_with_D_per_cm": 1527, "normal_intensity_km_per_mol": {"r²SCAN+rVV10": 63, "rev-vdW-DF2": 63, "PBEsol": 55}, "in_plane_intensity_km_per_mol": {"PBEsol": 0.0}, "bond_Å": {"r²SCAN+rVV10": 1.497, "rev-vdW-DF2": 1.51, "PBEsol": 1.513}, "force_constant_eV_per_Å2": 15.9}, {"assignment": "Ge–H stretch of GeH on three Si", "at": "Ge3", "modes": 1, "harmonic_per_cm": {"r²SCAN+rVV10": 2072, "rev-vdW-DF2": 1978, "PBEsol": 2012}, "with_anharmonicity_per_cm": 1993, "harmonic_with_D_per_cm": 1474, "normal_intensity_km_per_mol": {"r²SCAN+rVV10": 12, "rev-vdW-DF2": 13, "PBEsol": 9.5}, "in_plane_intensity_km_per_mol": {"PBEsol": 0.2}, "bond_Å": {"r²SCAN+rVV10": 1.539, "rev-vdW-DF2": 1.555, "PBEsol": 1.547}, "force_constant_eV_per_Å2": 14.9}, {"assignment": "bend of GeH on three Si", "at": "Ge3", "share_percent": 76, "mixed_with": "bend of SiH on four Si (24%)", "modes": 2, "harmonic_per_cm": {"r²SCAN+rVV10": 580, "rev-vdW-DF2": 553, "PBEsol": 550}, "harmonic_with_D_per_cm": 420, "normal_intensity_km_per_mol": {"r²SCAN+rVV10": 0.0, "rev-vdW-DF2": 0.0, "PBEsol": 0.0}, "in_plane_intensity_km_per_mol": {"PBEsol": 810}}, {"assignment": "bend of SiH on four Si", "at": "Si110", "share_percent": 77, "mixed_with": "bend of GeH on three Si (22%)", "modes": 2, "harmonic_per_cm": {"r²SCAN+rVV10": 571, "rev-vdW-DF2": 540, "PBEsol": 540}, "harmonic_with_D_per_cm": 420, "normal_intensity_km_per_mol": {"r²SCAN+rVV10": 0.0, "rev-vdW-DF2": 0.0, "PBEsol": 0.0}, "in_plane_intensity_km_per_mol": {"PBEsol": 400}}], "agreement": "rev-vdW-DF2's wavenumbers lie a mean 4.6% below r²SCAN+rVV10's, and it agrees on the order of 1 of 1 pair of bands 20 to 200 cm⁻¹ apart. PBEsol's wavenumbers lie a mean 4.2% below r²SCAN+rVV10's, and it agrees on the order of 1 of 1 pair of bands 20 to 200 cm⁻¹ apart.", "positions_Å": "Ge3 5.55 1.92 16.54; Si110 9.99 1.92 17.81; H112 9.98 1.92 19.30; H113 5.53 1.92 18.08"}, "difference_spectrum": {"about": "r²SCAN+rVV10's harmonic spectrum of the moving groups alone, after the step less before, for a field along the normal, with Gaussian lines 20 cm⁻¹ wide at half height. These are its largest peaks above 950 cm⁻¹ that come from the bands given, each as the km/mol of one line of the same height. A band that only shifts makes a loss beside a gain, though one of the two can be too low or too weak to be listed. Gases aren't included. Nor are any groups that were held, whose intensities can change by as much or more, as an adsorbate screens or turns them.", "peaks": [{"per_cm": 2121, "loss": 63, "mostly": "Si–H stretch of SiH on four Si"}, {"per_cm": 2072, "loss": 12, "mostly": "Ge–H stretch of GeH on three Si"}]}, "notes": ["No bands were calculated after the step, where the reacting site has only bare atoms."], "run_times": ["r²SCAN+rVV10 relaxation in VASP, after a rough warm-up in PBEsol (113 atoms): 1,549 s on 32 vCPUs (Intel Xeon).", "r²SCAN+rVV10 force constants and dipole derivatives by finite differences in VASP, after a rough warm-up in PBEsol (113 atoms): 10,723 s on 32 vCPUs (AMD EPYC).", "r²SCAN+rVV10 forces in two fields along the normal in VASP, after a rough warm-up in PBEsol (113 atoms): 1,844 s on 32 vCPUs (AMD EPYC).", "rev-vdW-DF2 relaxation in VASP, after a rough warm-up in PBEsol (113 atoms): 1,747 s on 16 vCPUs (AMD EPYC).", "rev-vdW-DF2 force constants and dipole derivatives by finite differences in VASP, after a rough warm-up in PBEsol (113 atoms): 9,977 s on 16 vCPUs (AMD EPYC).", "rev-vdW-DF2 forces in two fields along the normal in VASP, after a rough warm-up in PBEsol (113 atoms): 1,234 s on 16 vCPUs (AMD EPYC).", "PBEsol relaxation in VASP, after a rough warm-up in PBEsol (113 atoms): 1,423 s on 16 vCPUs (AMD EPYC).", "PBEsol force constants and dipole derivatives by finite differences in VASP, after a rough warm-up in PBEsol (113 atoms): 4,733 s on 16 vCPUs (AMD EPYC).", "PBEsol Born charges by perturbation theory in VASP, after a rough warm-up in PBEsol (113 atoms): 3,660 s on 16 vCPUs (AMD EPYC).", "PBEsol forces in two fields along the normal in VASP, after a rough warm-up in PBEsol (113 atoms): 1,025 s on 16 vCPUs (AMD EPYC)."]}